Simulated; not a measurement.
{"formula": "Tl2NiInF6", "space_group": "Fm-3m", "property": "band gap", "method": {"name": "HSE06, without phonons or spin–orbit coupling, but for the values that name the coupling", "program": "dft", "known_error": "In our tests on 44 magnetic insulators of 3d metals, HSE06 missed the measured gap, mostly an edge of absorption, by 0.7 eV on average, and was usually too wide."}, "notes": ["The least direct gap is taken within one spin.", "HSE06's band edges were sought on its k-mesh, at points where the ground state's bands lie at or near their edges, and where its own levels pointed to a narrower gap. So a place that symmetry doesn't fix is usually taken from those bands, and is only rough.", "HSE06 can hold up moments and open a false gap in a compound that is really a metal, as many with one d electron or a mixed valence are.", "That is with the moments along c, and is only an estimate, since a magnet's band edges may be other states in the two methods.", "Coordinates of k are in the reciprocal axes of the conventional cell.", "The remaining notes are on the crystal's structure and ground state.", "r²SCAN+U can choose the wrong magnetic order, or give one to a crystal that really has none."], "caution": "The crystal's structure or ground state is in some doubt; see the notes after the results.", "structure": {"cell": {"a": 8.562}, "sites": [["Tl", "8c", 0.25, 0.25, 0.25], ["Ni", "4a", 0, 0, 0], ["In", "4b", 0.5, 0.5, 0.5], ["F", "24e", 0.2362, 0, 0]], "relaxed_in": "r²SCAN+U (U = 2.4 eV on Ni)", "starting_structure": "a calculated one from the Alexandria database"}, "values": {"band_gap_eV": 0.98, "gap_type": "between opposite spins", "valence_top_at": "near k = (0.39, 0.39, 0.39)", "conduction_bottom_at": "X", "least_direct_gap_eV": 2.45, "least_direct_gap_at": "W", "band_gap_with_spin_orbit_eV": 0.91, "sizes_of_the_largest_moments_within_atomic_spheres_μB": {"Ni": 1.7, "In": 0.18}}, "ground_state": {"method": "r²SCAN+U", "program": "dft", "energy_above_hull_meV_per_atom": 129, "band_gap_eV": 0.4, "band_gap_with_spin_orbit_eV": 0.33, "magnetic_order": "ferromagnetic"}, "notes_on_the_results": {"notes": ["The valence top is in the minority spin, and the conduction bottom in the other.", "The gap with spin–orbit coupling is HSE06's, less the 0.07 eV that the coupling takes from the gap in r²SCAN+U on this structure.", "The remaining notes are on the crystal's structure and ground state.", "The lowest calculated mixture of competing phases rests on the fitted energy of Ni, with which that metal's compounds are usually off by 0.1 eV for each of its atoms, and seldom by over 0.3. Alloys and other metal-rich compounds of Ni are left out in r²SCAN+U, and one of them might lower the mixture."]}, "run_times": {"this_property": ["HSE06 single point with band energies, 2 runs (10 atoms, 4×4×4 k-mesh, bands at 2 k-points, spin-polarised): 17 to 58 s each on 16 vCPUs.", "PBEsol+U single point, 2 runs (10 atoms, 16 k-points, spin-polarised): 6 to 7 s each on 4 vCPUs (Intel Xeon).", "PBEsol+U search for the lowest filling of the orbitals (10 atoms, 16 k-points, spin-polarised, light settings): 5 s on 4 vCPUs (Intel Xeon).", "Together these used 21 vCPU-minutes."]}}